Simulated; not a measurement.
{"material": "AlN with Sc on 16.7% of the cation sites, with the dopants filling adjacent basal planes in turn, stress-free", "series": ["AlN with 8 Sc on cation sites, in a cell of 48 formula units, stress-free: the dopants' arrangement changes", "AlN with 8 X on cation sites, in a cell of 48 formula units, with the dopants filling adjacent basal planes in turn, stress-free: the element X changes", "AlN with n Sc on cation sites, in a cell of 48 formula units, with the dopants filling adjacent basal planes in turn, stress-free: the number n changes"], "method": "Plane-wave PAW DFT in our DFT code, with static nuclei, in a neutral periodic cell of 48 formula units, Al40Sc8N48. Structures were searched with the learned potential PET-MAD, which also proposed the steps, and relaxed on r²SCAN+rVV10's forces at the k-point (¼, ¼, ¼). Values in r²SCAN, PBEsol and LDA are each relaxed again in that functional, on its own lattice, and HSE06's are single points on the r²SCAN+rVV10 structures. Energies, gaps and charges are taken on four k-points that include Γ, after a search for lower electronic states, which also tries spin in the main method, and in the others if the gap is narrow. A gap is between the last filled and the first empty level there, a defect's included. The smooth cutoff is centred at 570 eV, or 510 eV in HSE06. The cell's size and c/a are free, and it keeps its hexagonal shape. Coordinations are Hoppe's effective ones, with their weighted bond lengths. The dopants' and vacancies' sites aren't searched again in the reversed state, so it can differ in energy. Uniform reversal is a climbing elastic band on which the columns of atoms along c are held in step. The atoms are otherwise free. A barrier is its top over the starting state. That top wasn't tested for a second unstable direction, so a lower way may lie beside it. The polarisation is half the charge that a reversal moves along c, by Berry phases. Those phases, and the images' and the reversed state's energies, are at (¼, ¼, ¼). The steepest slope is the field along c at which the band's own path would run downhill throughout. Nothing is relaxed in a field, so it only estimates the intrinsic coercive field. Real films switch by nuclei and moving walls, at lower fields. The free path holds no atoms, and its barrier depends on the cell's size. It was searched with PET-MAD, on which its way between the saddles rests. The other methods have only the saddle that is highest in the main one.", "known_errors": ["The checks against measurements give mean differences, for r²SCAN+rVV10 unless another method is named. Our marks were set beforehand. A value's is in brackets, and changes between compositions or stresses have to be within 50% of their size, with 80% going the right way.", "The polarisation, against the remanent one of AlScN, AlBN, AlYN, AlGdN, GaScN and ZnMgO films: 7% off on 15 values (mark 10%); the changes are 37% off; 6 of 6 go the right way. This met our marks.", "The steepest slope of a uniform reversal's energy against its polarisation, in stress-free cells, against alloy films' coercive fields: 4.0 times as large on 9 values (mark 50%). This missed our marks. In clamped AlScN it's 6 times. Films switch by nuclei and moving walls.", "That slope's relative changes, against those of coercive fields: the changes are 39% off; 12 of 14 go the right way. This met our marks.", "Barriers have no measured values. Other dopants weren't checked, nor the effects of vacancies.", "VASP's r²SCAN+rVV10 differs by 1% on 6 barriers (of 228 meV per formula unit on average).", "In undoped crystals, on 24 barriers (of 409 meV per formula unit on average), the differences from the RPA are 3% for r²SCAN+rVV10, 4% for r²SCAN, 8% for PBEsol, 4% for LDA and 2% for HSE06.", "The free path is searched twice, the second time harder, and the lower sound one is kept. ", "Our DFT code warns that the Berry phases' mesh is coarse, but 2×2×4 k-points changed 7 polarisations by 0.2% at most.", "Another quasi-random arrangement of the dopants changed 12 uniform barriers by 4% on average, and 19 meV per formula unit at most."], "starting_state": {"r²SCAN+rVV10": {"a_A": 3.168, "c_A": 5.057, "c_over_a": 1.596, "mean_u": 0.3828, "least_and_most_buckling_of_a_column_A": [0.51, 0.65], "volume_per_cation_site_A3": 21.97, "by_element": {"Al": {"coordination": 4.0, "bond_A": 1.905, "bader_charge_e": 2.5}, "Sc": {"coordination": 3.9, "bond_A": 2.028, "bader_charge_e": 1.85}, "N": {"coordination": 3.9, "bond_A": 1.919, "bader_charge_e": -2.39}}}, "gap_eV": {"r²SCAN+rVV10": 3.96, "HSE06": 4.88}}, "uniform_reversal": {"by the layered hexagonal structure": {"motion": "Each buckled layer flattens, and buckles the other way.", "barrier_meV_per_formula_unit": {"r²SCAN+rVV10": 159.3, "r²SCAN": 168.1, "PBEsol": 128.2, "LDA": 125.1, "HSE06": 155.9}, "polarisation_uC_per_cm2": {"r²SCAN+rVV10": 127.1, "r²SCAN": 126.9, "PBEsol": 125.7, "LDA": 127.7}, "steepest_slope_as_a_field_there_and_back_MV_per_cm": {"r²SCAN+rVV10": [24.1, 24.2], "r²SCAN": [24.9, 24.9], "PBEsol": [20.3, 20.2], "LDA": [20.3, 20.3]}, "reversed_state's_energy_meV_per_formula_unit": {"r²SCAN+rVV10": -0.1, "r²SCAN": -0.1, "PBEsol": -0.1, "LDA": -0.2}, "r²SCAN+rVV10": {"anions'_mean_travel_against_the_cations_A": 1.185, "effective_charge_of_an_anion_over_that_travel_e": -2.94, "images": {"charge_switched_uC_per_cm2": [0.0, 7.8, 18.4, 34.0, 55.7, 83.2, 130.1, 171.0, 199.0, 220.6, 235.7, 246.4, 254.1], "energy_meV_per_formula_unit": [0.0, 14.2, 48.8, 96.9, 141.2, 159.0, 144.2, 159.0, 140.5, 95.6, 48.7, 14.1, -0.1], "largest_force_left_eV_per_A": 0.07}}, "top": {"r²SCAN+rVV10": {"a_A": 3.333, "c_A": 4.348, "c_over_a": 1.304, "mean_u": 0.4626, "least_and_most_buckling_of_a_column_A": [0.14, 0.18], "volume_per_cation_site_A3": 20.92, "by_element": {"Al": {"coordination": 4.3, "bond_A": 1.944, "bader_charge_e": 2.51}, "Sc": {"coordination": 4.3, "bond_A": 2.036, "bader_charge_e": 1.87}, "N": {"coordination": 4.2, "bond_A": 1.956, "bader_charge_e": -2.41}}}, "gap_eV": {"r²SCAN+rVV10": 3.17, "HSE06": 4.02}}}}, "lowest_free_path_found": {"search": "PET-MAD relaxed 10 paths, towards 1 reversed state. The one that was kept, by its r²SCAN+rVV10 top, began as the route by the layered hexagonal structure, taken by single columns. It has 23 high summits in PET-MAD, of which r²SCAN+rVV10 refined 1.", "barrier_meV_per_formula_unit": {"r²SCAN+rVV10": 78.5, "r²SCAN": 74.8, "PBEsol": 75.4, "LDA": 79.0, "HSE06": 73.9}, "r²SCAN+rVV10": {"barrier_eV_per_cell": 3.77, "barrier_over_the_lowest_uniform_one": 0.49, "columns_at_the_top": {"under a fifth of the way": 13, "on their way": 1, "over four fifths of the way": 10}}, "top": {"r²SCAN+rVV10": {"a_A": 3.173, "c_A": 5.139, "c_over_a": 1.62, "mean_u": 0.4844, "least_and_most_buckling_of_a_column_A": [-0.7, 0.69], "volume_per_cation_site_A3": 22.4, "by_element": {"Al": {"coordination": 3.9, "bond_A": 1.9, "bader_charge_e": 2.5}, "Sc": {"coordination": 3.9, "bond_A": 2.027, "bader_charge_e": 1.85}, "N": {"coordination": 3.9, "bond_A": 1.915, "bader_charge_e": -2.39}}}, "gap_eV": {"r²SCAN+rVV10": 3.71, "HSE06": 4.55}}}, "changes": {"from": "AlN with Sc on 16.7% of the cation sites, stress-free", "the barrier to uniform reversal by the layered hexagonal structure, in meV per formula unit": {"r²SCAN+rVV10": 9.9, "r²SCAN": 9.4, "PBEsol": 12.2, "LDA": 13.4, "HSE06": 9.0, "methods_agree_on_the_sign": "yes"}, "the barrier on the lowest free path found, in meV per formula unit": {"r²SCAN+rVV10": 1.7, "r²SCAN": 0.8, "PBEsol": 1.6, "LDA": 2.6, "HSE06": 0.2, "methods_agree_on_the_sign": "too close to tell"}, "the polarisation that reverses by the layered hexagonal structure, in μC/cm²": {"r²SCAN+rVV10": 3.7, "r²SCAN": 3.4, "PBEsol": 3.4, "LDA": 3.9, "methods_agree_on_the_sign": "yes"}}, "r²SCAN+rVV10_structure_at_the_top_by_the_layered_hexagonal_structure": {"cell_A": [[10.0, 0.0, 0.0], [0.0, 11.547, 0.0], [0.0, 0.0, 8.696]], "fractional_positions": {"Al": "0.9990 0.0082 0.9834; 0.1611 0.2465 0.9840; 0.9988 0.1676 0.2337; 0.1659 0.4153 0.2387; 0.9995 0.0035 0.4770; 0.1644 0.2485 0.4764; 0.9992 0.1679 0.7266; 0.1647 0.4112 0.7218; 0.0004 0.6653 0.2428; 0.1654 0.9193 0.2400; 0.9987 0.4973 0.4831; 0.1664 0.7523 0.4829; 0.0004 0.6654 0.7175; 0.1626 0.9216 0.7206; 0.3331 0.1683 0.2385; 0.5001 0.4173 0.2398; 0.3336 0.0012 0.4829; 0.4998 0.2503 0.4836; 0.3295 0.1692 0.7220; 0.5033 0.4187 0.7210; 0.3324 0.6664 0.2419; 0.5004 0.9163 0.2406; 0.3320 0.4985 0.4835; 0.5019 0.7486 0.4831; 0.3321 0.6668 0.7186; 0.5012 0.9163 0.7196; 0.8354 0.2497 0.9829; 0.6672 0.1678 0.2396; 0.8322 0.4147 0.2368; 0.6679 0.0005 0.4825; 0.8350 0.2498 0.4777; 0.6705 0.1684 0.7210; 0.8299 0.4133 0.7240; 0.6701 0.4952 0.9845; 0.6686 0.6648 0.2386; 0.8355 0.9172 0.2392; 0.6682 0.4987 0.4762; 0.8330 0.7508 0.4833; 0.6690 0.6617 0.7221; 0.8375 0.9196 0.7214", "Sc": "0.9959 0.4936 0.9758; 0.1635 0.7562 0.9770; 0.3304 0.0033 0.9763; 0.5019 0.2527 0.9750; 0.3316 0.4964 0.9753; 0.5034 0.7446 0.9764; 0.6722 0.0027 0.9773; 0.8355 0.7509 0.9757", "N": "0.9998 0.0016 0.2187; 0.1662 0.2495 0.2189; 0.9989 0.1677 0.4581; 0.1658 0.4153 0.4649; 0.9993 0.0048 0.7030; 0.1633 0.2475 0.7028; 0.9978 0.1695 0.9640; 0.1635 0.4015 0.9552; 0.9994 0.4994 0.2218; 0.1660 0.7512 0.2243; 0.0001 0.6655 0.4695; 0.1658 0.9191 0.4653; 0.9978 0.4966 0.7044; 0.1659 0.7536 0.7030; 0.0014 0.6631 0.9499; 0.1528 0.9289 0.9548; 0.3342 0.0006 0.2228; 0.5003 0.2506 0.2212; 0.3332 0.1678 0.4647; 0.4997 0.4169 0.4653; 0.3331 0.0015 0.7040; 0.5001 0.2504 0.7051; 0.3210 0.1751 0.9556; 0.5116 0.4237 0.9552; 0.3323 0.4999 0.2221; 0.5004 0.7488 0.2233; 0.3328 0.6663 0.4688; 0.5004 0.9162 0.4683; 0.3316 0.4977 0.7044; 0.5026 0.7475 0.7038; 0.3299 0.6666 0.9509; 0.5017 0.9158 0.9514; 0.6671 0.0002 0.2236; 0.8325 0.2495 0.2172; 0.6671 0.1676 0.4659; 0.8333 0.4149 0.4615; 0.6687 0.0010 0.7035; 0.8358 0.2497 0.7048; 0.6792 0.1733 0.9543; 0.8211 0.4071 0.9596; 0.6669 0.4988 0.2205; 0.8351 0.7500 0.2224; 0.6683 0.6655 0.4640; 0.8347 0.9172 0.4648; 0.6688 0.4980 0.7015; 0.8329 0.7513 0.7042; 0.6723 0.6509 0.9564; 0.8478 0.9244 0.9554"}}, "run_times": ["one route's r²SCAN+rVV10 relaxations and elastic bands in our DFT code, with starts and steps from PET-MAD (96 atoms): 1,066 s on 8 vCPUs (Intel Xeon).", "a search for paths with PET-MAD, and its r²SCAN+rVV10 saddles in our DFT code, 2 runs (96 atoms): 4,842 to 6,915 s each on 8 vCPUs (Intel Xeon).", "r²SCAN+rVV10 single points in our DFT code, with a search for lower electronic states and Bader charges (96 atoms): 434 s on 8 vCPUs (AMD EPYC).", "the phases, bands and saddle relaxed again in r²SCAN, in our DFT code, with steps from PET-MAD (96 atoms): 946 s on 8 vCPUs (Intel Xeon).", "r²SCAN single points in our DFT code, with a search for lower electronic states (96 atoms): 339 s on 8 vCPUs (Intel Xeon).", "the phases, bands and saddle relaxed again in PBEsol, in our DFT code, with steps from PET-MAD (96 atoms): 252 s on 8 vCPUs (AMD EPYC).", "PBEsol single points in our DFT code, with a search for lower electronic states (96 atoms): 98 s on 8 vCPUs (Intel Xeon).", "the phases, bands and saddle relaxed again in LDA, in our DFT code, with steps from PET-MAD (96 atoms): 591 s on 8 vCPUs (Intel Xeon).", "LDA single points in our DFT code, with a search for lower electronic states (96 atoms): 139 s on 8 vCPUs (Intel Xeon).", "HSE06 single points in our DFT code, with a search for lower electronic states (96 atoms): 1,940 s on 16 vCPUs (Intel Xeon).", "r²SCAN+rVV10 single points in our DFT code, with a search for lower electronic states and Berry phases (96 atoms): 1,277 s on 8 vCPUs (Intel Xeon).", "r²SCAN single points in our DFT code, with a search for lower electronic states and Berry phases (96 atoms): 989 s on 8 vCPUs (Intel Xeon).", "PBEsol single points in our DFT code, with a search for lower electronic states and Berry phases (96 atoms): 339 s on 8 vCPUs (Intel Xeon).", "LDA single points in our DFT code, with a search for lower electronic states and Berry phases (96 atoms): 59 s on 8 vCPUs (AMD EPYC)."]}